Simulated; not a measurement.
{"subject": "Segregation of H as an interstitial to the Σ11 (113)[1-10] symmetric tilt boundary of NiSi2 (fluorite)", "series": ["Guests as interstitials at the Σ11 (113)[1-10] symmetric tilt boundary of NiSi2 (fluorite), in which the guest changes", "H as an interstitial at the grain boundaries of NiSi2 (fluorite), in which the boundary changes"], "method": "Plane-wave PAW r²SCAN, at a cutoff of 510 eV, with no spin–orbit coupling, zero-point energy or entropy. The periodic cell has 126 sites and one guest for every 0.72 nm² of the boundary, 8.5 Å from its images. Its size is fixed, and its second boundary, whose atoms are held, is 11.7 Å away. The learned potential PET-MAD proposed forms at the boundary from 62 starts. r²SCAN relaxed 6 of those forms, mostly the likeliest to be lowest. The perfect crystal, in a cell of 96 sites, was searched likewise. Throughout, the perfect crystal included, the guest is an added atom. It may prefer another sort of site, which isn't compared here. A guest beside a vacancy wasn't tried, and a large one may lie lower there. Relaxations ran to 0.015 eV/Å, looser than the program's default, on 5 k-points with a Gaussian smearing of 0.25 eV. Each energy is a single point on 35 k-points, at a smearing of 0.15 eV, with a search for lower electronic states, extrapolated to no smearing. In those the program solves a few k-points and interpolates to the rest, which isn't its default, and the search's trials take a coarser mesh. The other cells' meshes are about as dense. The other methods are such single points on r²SCAN's lowest structures, scaled to their own volume of NiSi2: PBEsol (480 eV, lengths × 1.0007) and RPBE (480 eV, lengths × 1.0174). Neighbours are an element's atoms up to 1.25 times as far as its nearest. A segregation energy is a form's energy less that of the guest's lowest form in the perfect crystal, so a negative one means that the boundary binds it. Whether the guest would dissolve or precipitate isn't tested.", "known_errors": "In our tests on 6 cases in conducting compounds, twice the area moved the lowest segregation energy by 0.03 eV on average (3% of the mean size, and at most 0.05 eV), and the change in the work of separation by 0.02 eV on average (2% of the mean size, and at most 0.03 eV). Harder searches on other potentials found a form over 0.05 eV lower, in the bulk or at the boundary, in 1 of 20 random cases, and on the faces in 1 of 20. The wider cells were of NiAl, RuAl and TiN, the searches were in those, ZrN and TaN, and neither had a silicide or an antisite. An added guest in a conducting compound has many forms. ", "lab_check": "Too few measurements could be compared to pass or fail our segregation energies in conducting compounds. Against the only one, a loosely measured free energy in NiAl, r²SCAN bound the guest too strongly, by 438% of the measured size.", "clean_boundary": {"method": "r²SCAN", "crystal": "fluorite", "sigma": 11, "disorientation_deg": 50.48, "energy_J_m2": 0.734, "excess_volume_A": 0.31, "work_of_separation_J_m2": 2.15, "roomiest_hole_radius_A": 2.31, "roomiest_hole_radius_in_the_bulk_A": 2.33, "repeat_in_coincidence_cells": 1, "found_by": "A search of 2,707 trials on interatomic potentials, ranked by the learned PET-MAD, varied the grains' slide, the boundary's number of atoms and its repeat, at the crystal's composition. r²SCAN relaxed the lowest candidates, and this is the lowest of those that ended soundly, or the simplest that ties with it."}, "in_the_perfect_crystal": [{"form": "interstitial", "r²SCAN": {"nearest_site_of_the_clean_cell_A": 2.07, "guest_to_neighbours_A": {"Si": [1.76]}, "guest_Voronoi_volume_A3": 9.3, "largest_move_of_the_host_A": 0.31, "guest_Bader_charge_e": -0.56}}, {"form": "interstitial", "r²SCAN": {"nearest_site_of_the_clean_cell_A": 1.39, "guest_to_neighbours_A": {"Ni": [1.57], "Si": [1.64, 1.64]}, "guest_Voronoi_volume_A3": 9.8, "largest_move_of_the_host_A": 0.25, "guest_Bader_charge_e": -0.72, "above_the_lowest_eV": 0.21}}], "at_the_boundary": [{"form": "interstitial, on the plane", "such_places_per_nm2": 4.16, "r²SCAN": {"nearest_site_of_the_clean_cell_A": 1.61, "guest_to_neighbours_A": {"Si": [1.51]}, "guest_Voronoi_volume_A3": 11.8, "largest_move_of_the_host_A": 0.18, "guest_Bader_charge_e": -0.65, "segregation_energy_eV": -1.22}}, {"form": "interstitial, 1.8 Å from the plane", "such_places_per_nm2": 8.31, "r²SCAN": {"nearest_site_of_the_clean_cell_A": 1.56, "guest_to_neighbours_A": {"Ni": [1.54], "Si": [1.67]}, "guest_Voronoi_volume_A3": 11.3, "largest_move_of_the_host_A": 0.78, "guest_Bader_charge_e": -0.46, "segregation_energy_eV": -1.0}}, {"form": "interstitial, 1.6 Å from the plane", "such_places_per_nm2": 8.31, "r²SCAN": {"nearest_site_of_the_clean_cell_A": 1.54, "guest_to_neighbours_A": {"Ni": [1.53], "Si": [1.68]}, "guest_Voronoi_volume_A3": 10.4, "largest_move_of_the_host_A": 0.14, "guest_Bader_charge_e": -0.48, "segregation_energy_eV": -0.9}}, {"form": "interstitial, 1.9 Å from the plane", "such_places_per_nm2": 8.31, "r²SCAN": {"nearest_site_of_the_clean_cell_A": 1.57, "guest_to_neighbours_A": {"Ni": [1.55], "Si": [1.68]}, "guest_Voronoi_volume_A3": 10.3, "largest_move_of_the_host_A": 0.13, "guest_Bader_charge_e": -0.44, "segregation_energy_eV": -0.89}}, {"form": "interstitial, 0.8 Å from the plane", "such_places_per_nm2": 8.31, "r²SCAN": {"nearest_site_of_the_clean_cell_A": 1.07, "guest_to_neighbours_A": {"Ni": [1.55], "Si": [1.79, 1.93]}, "guest_Voronoi_volume_A3": 11.2, "largest_move_of_the_host_A": 0.93, "guest_Bader_charge_e": -0.39, "segregation_energy_eV": -0.87}}, {"form": "interstitial, on the plane", "such_places_per_nm2": 4.16, "r²SCAN": {"nearest_site_of_the_clean_cell_A": 1.38, "guest_to_neighbours_A": {"Ni": [1.61], "Si": [1.61]}, "guest_Voronoi_volume_A3": 10.0, "largest_move_of_the_host_A": 0.24, "guest_Bader_charge_e": -0.54, "segregation_energy_eV": -0.73}}], "lowest_form": {"segregation_energy_eV": {"r²SCAN": -1.22, "PBEsol": -1.02, "RPBE": -1.11}, "agreement": "The methods agree on the sign. In r²SCAN, PBEsol and RPBE the boundary binds the guest. They span 0.20 eV, or 16% of the largest."}, "cohesion": {"method": "The cell is parted at the weakest cut that was found for the clean boundary (others may be as weak) by 13 Å of vacuum, with a dipole correction, and relaxed. The change in the work of separation is the guest's energy on the faces less that in its lowest form at the boundary (Rice and Wang's measure), so a positive one strengthens it and a negative one embrittles it. This is ideal brittle parting, with no plasticity, and it matters only as far as the guest gathers there. r²SCAN relaxed 7 of the potential's forms on the faces.", "lab_check": "Too few measurements could be compared to pass or fail our changes to cohesion in conducting compounds. r²SCAN had the right sign for 0 of 2 guests that mechanical tests find to strengthen NiAl's boundaries, or for 2 of 2 with the guest left where the cut finds it. No other compound was checked.", "with_the_guest_in_its_lowest_form_on_or_just_under_either_face": {"form": "added, 0.6 Å beyond the outermost plane of a face that ends in Ni and Si", "r²SCAN": {"guest_to_neighbours_A": {"Si": [1.63], "Ni": [1.66]}, "largest_move_of_the_host_A": 0.15, "guest_Bader_charge_e": -0.58, "change_in_work_function_eV": -0.11, "segregation_energy_eV": -1.91}, "change_in_work_of_separation_eV_per_guest": {"r²SCAN": -0.69, "PBEsol": -0.57, "RPBE": -0.57}, "at_this_coverage": {"r²SCAN": {"J_m2": -0.15, "percent_of_the_clean_work": -7.1}}, "agreement": "The methods agree on the sign. In r²SCAN, PBEsol and RPBE it lowers the work of separation of the boundary. They span 0.12 eV, or 17% of the largest."}, "with_the_guest_left_where_that_cut_finds_it": {"form": "added, 0.9 Å beyond the outermost plane of a face that ends in Ni and Si", "r²SCAN": {"guest_to_neighbours_A": {"Si": [1.61], "Ni": [1.69]}, "largest_move_of_the_host_A": 0.14, "guest_Bader_charge_e": -0.57, "change_in_work_function_eV": -0.16, "segregation_energy_eV": -1.59}, "change_in_work_of_separation_eV_per_guest": {"r²SCAN": -0.37, "PBEsol": -0.27, "RPBE": -0.25}, "at_this_coverage": {"r²SCAN": {"J_m2": -0.08, "percent_of_the_clean_work": -3.8}}, "agreement": "The methods agree on the sign. In r²SCAN, PBEsol and RPBE it lowers the work of this parting, which isn't the easiest. They span 0.12 eV, or 32% of the largest."}}, "structure": {"about": "The lowest form at the boundary, relaxed in r²SCAN, in Å, from the guest outwards. The boundary is normal to z.", "cell": [[5.713, -6.316, 0.0], [5.713, 6.316, 0.0], [0.0, 0.0, 23.364]], "atoms": "H 0.00 0.00 0.00; Si -1.31 -0.74 0.00; Si 2.32 -0.74 0.00; Si 0.43 -2.42 0.00; Ni 1.89 1.71 0.00; Si -0.04 2.32 -1.32; Si -0.04 2.31 1.32; Ni -1.98 1.85 0.00; Si 1.79 0.57 2.09; Si 1.79 0.58 -2.09; Si -2.00 0.61 -2.05; Si -2.01 0.61 2.05; Ni 1.70 -1.76 -1.95; Ni 1.70 -1.76 1.95; Ni -2.05 -1.74 -1.90; Ni -2.05 -1.74 1.91; Si -0.16 -1.22 -3.07; Si -0.16 -1.22 3.07; Ni -0.12 1.12 3.34; Ni -0.12 1.13 -3.34; Si -3.36 -2.27 0.00; Si -1.50 4.14 0.00; Si 1.87 -4.03 -1.34; Si 1.87 -4.03 1.34; Si -1.92 -4.05 -1.32; Si -1.92 -4.05 1.32; Ni 0.00 -4.72 0.00; Si 3.64 -1.23 -3.06; Si 3.64 -1.23 3.06; Ni -0.20 4.55 1.95; Ni -0.20 4.56 -1.95; Ni 3.68 1.12 3.35; Ni 3.68 1.12 -3.35; Si -3.96 -1.24 -3.03; Si -3.96 -1.24 3.04; Si -0.14 3.39 3.86; Si -0.14 3.39 -3.86; Si 1.76 -2.93 -3.86; Si 1.76 -2.93 3.86; Si 1.78 1.67 4.56; Si 1.78 1.67 -4.56; Si -2.04 -2.92 -3.84; Si -2.04 -2.92 3.84; Si -2.03 1.67 4.56; Si -2.03 1.67 -4.56; Ni -3.92 1.11 -3.35; Ni -3.92 1.11 3.35; Si -0.12 -0.08 -5.35; Si -0.12 -0.08 5.35; Si 0.48 5.55 0.00; Ni -0.14 -2.40 -5.14; Ni -0.14 -2.40 5.14; Si -0.11 -5.76 -2.10; Si -0.11 -5.76 2.10; Si 3.68 -0.08 -5.35; Si 3.68 -0.08 5.35; Si -0.12 -4.65 -4.56; Si -0.12 -4.65 4.56; Si -3.93 -0.09 -5.35; Si -3.93 -0.09 5.35; Ni 1.77 3.93 5.13; Ni 1.77 3.93 -5.13; Ni -2.05 3.92 5.14; Ni -2.05 3.92 -5.14; Ni 1.78 0.49 6.54; Ni 1.78 0.49 -6.54; Si 1.76 -1.82 6.33; Si 1.76 -1.82 -6.33; Ni -2.03 0.49 -6.54; Ni -2.03 0.49 6.54; Si -2.05 -1.82 6.33; Si -2.05 -1.82 -6.33; Si -0.14 4.49 6.32; Si -0.14 4.49 -6.32; Si 1.76 2.74 -7.10; Si 1.76 2.74 7.10; Si -0.13 1.02 7.82; Si -0.13 1.02 -7.82; Si -2.05 2.74 7.11; Si -2.05 2.74 -7.11; Si -0.15 -3.58 -7.11; Si -0.15 -3.58 7.11; Si 3.68 1.02 7.82; Si 3.68 1.02 -7.82; Ni -0.12 -5.83 6.54; Ni -0.12 -5.83 -6.54; Si -3.94 1.02 7.81; Si -3.94 1.02 -7.82; Si 1.80 -0.67 8.62; Si 1.80 -0.67 -8.62; Si -2.01 -0.68 8.62; Si -2.00 -0.68 -8.62; Ni -0.15 3.29 -8.33; Ni -0.15 3.29 8.33; Ni 1.75 -3.03 -8.33; Ni 1.75 -3.03 8.33; Ni -2.06 -3.03 -8.33; Ni -2.06 -3.03 8.33; Ni -0.07 -0.15 9.74; Ni -0.07 -0.15 -9.74; Si -0.17 -2.49 9.59; Si -0.17 -2.49 -9.59; Si -0.10 5.64 8.62; Si -0.10 5.64 -8.62; Ni 3.74 -0.15 9.74; Ni 3.74 -0.15 -9.74; Si 1.73 3.83 9.59; Si 1.73 3.83 -9.59; Ni -3.88 -0.15 9.74; Ni -3.88 -0.15 -9.74; Si -2.07 3.83 9.59; Si -2.07 3.83 -9.59; Si -0.27 2.11 10.35; Si -0.27 2.11 -10.35; Si 3.54 2.11 10.35; Si 3.54 2.11 -10.35; Si 1.64 -4.20 10.35; Si 1.64 -4.20 -10.35; Si 1.20 0.34 11.68; Si -0.74 -1.16 11.68; Si -2.61 0.34 11.68; Ni 1.62 2.70 11.68; Si 3.07 -1.16 11.68; Ni -2.19 2.70 11.68; Ni -0.29 -3.62 11.68; Si -4.55 -1.16 11.68; Si 5.01 0.34 11.68"}, "run_times": ["relaxations with the learned potential PET-MAD, which propose the guest's sites, 3 runs (96 to 126 atoms): 183 to 233 s each on 16 vCPUs (AMD EPYC, Intel Xeon).", "r²SCAN relaxation, 25 runs (96 to 127 atoms): 94 to 528 s each on 8 vCPUs (AMD EPYC, Intel Xeon).", "r²SCAN single point, with a search for lower electronic states, in the DFT code, 3 runs (96 to 97 atoms): 389 to 502 s each on 8 vCPUs (AMD EPYC).", "PBEsol stresses of the perfect crystal, for its lattice, in the DFT code (3 atoms): 6 s on 16 vCPUs (AMD EPYC).", "PBEsol single point, with a search for lower electronic states, in the DFT code, 2 runs (96 to 97 atoms): 231 to 288 s each on 8 vCPUs (AMD EPYC).", "RPBE stresses of the perfect crystal, for its lattice, in the DFT code (3 atoms): 6 s on 16 vCPUs (AMD EPYC).", "RPBE single point, with a search for lower electronic states, in the DFT code, 2 runs (96 to 97 atoms): 248 to 277 s each on 8 vCPUs (AMD EPYC).", "r²SCAN single point, with a search for lower electronic states, in the DFT code, 8 runs (126 to 127 atoms): 355 to 771 s each on 16 vCPUs (AMD EPYC).", "PBEsol single point, with a search for lower electronic states, in the DFT code, 2 runs (126 to 127 atoms): 226 to 252 s each on 16 vCPUs (AMD EPYC, Intel Xeon).", "RPBE single point, with a search for lower electronic states, in the DFT code, 2 runs (126 to 127 atoms): 230 to 255 s each on 16 vCPUs (AMD EPYC).", "r²SCAN single point, with a search for lower electronic states, in the DFT code, 2 runs (127 atoms): 41 to 47 s each on one H200.", "PBEsol single point, with a search for lower electronic states, in the DFT code, 3 runs (126 to 127 atoms): 26 to 29 s each on one H200.", "RPBE single point, with a search for lower electronic states, in the DFT code, 3 runs (126 to 127 atoms): 24 to 27 s each on one H200."]}